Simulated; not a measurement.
{"material": "LaNi₃ on GaN(000-1)", "family": "contacts to nitride semiconductors", "design": {"semiconductor": "GaN", "face": "(000-1)", "contact": "LaNi3"}, "name": "LaNi₃ on GaN(000-1)", "semiconductor": "GaN", "semiconductor_face": "(000-1)", "contact": "LaNi3", "contact_structure": "relaxed from COD 1539220", "contact_space_group": "R-3m", "spin": "none, so any magnetic order is left out", "terminating_element": null, "segregated_element": null, "method": "Periodic cells of alternating semiconductor and contact, each with two interfaces and its own orientation of the contact, which takes the strain. The learned potential PET-MAD chose each cell's endings and arrangement. Our DFT code then relaxed all but the semiconductor's middle in r²SCAN (PAW, 480 eV). A barrier joins r²SCAN's Fermi level to the bulk's HSE06 band edges through the electrostatic potential in that middle, with spin–orbit coupling in the valence edge. It is the named face's, and the interface energy is the mean of that face's and the opposite one's. The interface energy is against the bulk semiconductor and the strained contact, whose strain energy is the learned potential's, at the chemical potentials given, which are in the middle of any range that is left free, and against the pure element for any added atoms. That with no reservoir has each cell at the potentials that favour it least, of those that the two crystals allow. A relaxation has settled once its forces are under 0.12 eV/Å and the next step promises under 0.03 eV, or once they are under 0.35 eV/Å and two steps have gained under 0.03 eV.", "check_against_measurements": {"summary": "This method failed its comparison with measurements on such contacts. Against published electron barriers of 13 contacts on GaN and AlN, it was 1.16 eV off (root mean square), though studies of n-type and p-type layers differ by more than that among themselves. Within one study, the difference between two contacts was 1.00 eV off, which is worse than the 0.42 eV of predicting none. AlGaN₂, BN, most compounds and interface energies are unchecked. That comparison came before the search was made to favour stoichiometric faces, and a rerun of most of its cases was still worse than predicting none. The calculated gaps of GaN and AlN are 3.15 and 5.61 eV, against a measured 3.43 (Liu et al., MRS Proceedings) and 6.02 (Physical Review B 82, 075208, 2010). So these values are this method's, and aren't known to be a real contact's.", "properties": {}}, "notes": ["with one cell, the barrier is that of the arrangement found, and another search could give a different one", "on this polar face the barrier is rough, as the potential's slope in the semiconductor's middle is followed in a straight line to the face", "every interface is clean and at 0 K; the search lets the outer 3 to 4 Å of each crystal mix, which for a reactive metal can take up most or all of the contact, as that may be only 11 Å thick", "the search is short and can miss the lowest arrangement, and the barriers have no image lowering or band bending", "the k-mesh is shifted to leave out the zone's centre, so states at a band's very edge aren't sampled; a negative barrier means that the Fermi level lies in the band, and its size is rough", "VASP supplied the band edges' small steps from the k-mesh to the true extrema, and the spin–orbit shift", "in choosing the cells, any more or less N than a stoichiometric face has was priced at whichever end of the semiconductor's range of chemical potentials favours it least", "the search could add or remove outer atoms, so the element that meets the contact needn't be the one that usually ends this face"], "electron_barrier_eV": 1.06, "hole_barrier_eV": 2.09, "hse06_band_gap_eV": 3.15, "interface_energy_J_per_m2": 1.07, "interface_energy_with_no_reservoir_J_per_m2": 1.58, "values_are": "means over the cells", "cells_without_a_result": 0, "barrier_standard_error_eV": 0.27, "barrier_standard_error_is": "from the 0.27 eV by which such a contact's cells usually scatter", "chemical_potentials_against_the_elements_eV": {"Ga": -0.65, "N": -0.65, "La": -0.52, "Ni": -0.17}, "cells": [{"contact_face": "(0001)", "contact_strains_percent": [-2.8, -2.8], "area_angstrom2": 61.6, "formula": "Ga63La22N66Ni55", "electron_barrier_eV": 1.06, "hole_barrier_eV": 2.09, "interface_energy_J_per_m2": 1.07, "rough_electron_barrier_at_the_opposite_face_eV": 0.69, "depth_of_the_deepest_atom_whose_bonding_differs_from_the_bulks_angstrom": 5.5, "k_mesh": [4, 4, 1], "largest_force_eV_per_angstrom": 0.154, "relaxation_settled": true, "thickest_mixed_layer_angstrom": 0.3, "contact_atoms": 77, "contact_atoms_over_3.6_angstrom_from_the_semiconductors": 64, "structure_from_the_learned_potential": {"lattice_angstrom": [[6.377, 5.523, 0.0], [-7.971, 2.761, 0.0], [-0.368, 3.059, 44.155]], "species": ["Ni", "Ni", "Ni", "Ni", "Ni", "Ni", "Ni", "Ni", "Ni", "La", "La", "La", "Ni", "Ni", "Ni", "N", "N", "La", "La", "N", "La", "Ga", "N", "Ga", "Ga", "N", "N", "N", "N", "N", "N", "Ga", "Ga", "Ga", "Ga", "Ga", "Ga", "Ga", "N", "Ga", "N", "N", "N", "N", "N", "N", "Ga", "Ga", "Ga", "Ga", "Ga", "Ga", "Ga", "Ga", "Ga", "Ga", "N", "N", "N", "N", "N", "N", "N", "Ga", "Ga", "Ga", "Ga", "Ga", "Ga", "Ga", "N", "N", "N", "N", "N", "N", "N", "Ga", "Ga", "Ga", "Ga", "Ga", "Ga", "Ga", "N", "N", "N", "N", "N", "N", "N", "Ga", "Ga", "Ga", "Ga", "Ga", "Ga", "Ga", "N", "N", "N", "N", "N", "N", "N", "Ga", "Ga", "Ga", "Ga", "Ga", "Ga", "Ga", "N", "N", "N", "N", "N", "N", "N", "Ga", "Ga", "Ga", "Ga", "Ga", "Ga", "Ga", "N", "N", "N", "N", "N", "N", "N", "Ga", "Ga", "Ga", "Ga", "Ga", "Ga", "Ga", "N", "N", "N", "N", "N", "N", "N", "La", "La", "Ni", "La", "La", "Ni", "Ni", "Ni", "Ni", "Ni", "Ni", "Ni", "Ni", "Ni", "Ni", "Ni", "Ni", "La", "La", "La", "Ni", "Ni", "Ni", "Ni", "Ni", "Ni", "Ni", "Ni", "Ni", "Ni", "Ni", "Ni", "La", "La", "La", "Ni", "Ni", "Ni", "La", "La", "La", "Ni", "Ni", "Ni", "Ni", "Ni", "Ni", "Ni", "Ni", "Ni", "Ni", "Ni", "Ni", "La", "La", "La", "Ni", "Ni", "Ni"], "cartesian_positions_angstrom": [[-1.266, 5.354, -17.067], [-0.447, 7.649, -17.046], [-2.886, 7.148, -17.066], [3.44, 6.28, -16.919], [0.333, 3.508, -16.856], [-2.064, 3.08, -16.869], [-4.463, 2.659, -16.846], [2.728, 4.002, -16.896], [-5.989, 4.462, -16.833], [-0.492, 0.889, -15.59], [-3.113, 5.243, -15.056], [0.708, 5.866, -15.269], [1.782, 3.148, -14.914], [-3.175, 2.146, -14.924], [-1.694, 7.009, -13.202], [-0.721, 5.461, -13.25], [-0.185, 0.58, -13.194], [-0.645, 3.131, -13.193], [-5.656, 3.531, -13.343], [2.055, 3.176, -13.06], [3.459, 5.566, -13.006], [-0.071, 5.813, -11.327], [1.668, 6.648, -11.217], [-0.124, 0.269, -11.14], [1.73, 3.097, -11.126], [-3.226, 3.979, -11.355], [-1.794, 1.188, -10.963], [0.072, 3.99, -10.584], [-6.472, 3.975, -10.597], [-1.55, 6.714, -10.296], [3.265, 3.918, -10.292], [-3.096, 5.897, -11.228], [-1.75, 3.057, -10.486], [-4.703, 2.969, -10.579], [3.087, 5.884, -10.075], [0.104, 4.042, -8.514], [-1.597, 6.663, -8.318], [-6.496, 3.941, -8.53], [-1.611, 3.118, -8.618], [3.222, 3.808, -8.274], [-3.18, 5.693, -7.529], [-4.772, 3.038, -8.704], [3.17, 5.812, -8.056], [1.556, 2.953, -7.699], [-7.975, 2.993, -7.615], [0.016, 5.76, -7.591], [-1.61, 1.411, -7.677], [-3.226, 3.806, -7.88], [1.6, 6.945, -7.639], [-4.721, 2.753, -5.541], [-3.171, 5.576, -5.523], [-1.657, 2.72, -5.532], [-0.042, 5.502, -5.581], [0.071, 0.025, -5.589], [1.55, 2.774, -5.654], [3.182, 5.511, -5.272], [-6.341, 3.715, -4.94], [3.155, 3.661, -4.949], [-3.179, 3.741, -4.839], [-1.576, 6.481, -4.921], [-1.57, 0.852, -4.852], [-0.03, 3.666, -4.949], [1.569, 6.39, -4.854], [-6.377, 3.682, -2.917], [3.188, 3.682, -2.917], [-3.188, 3.682, -2.917], [-1.594, 6.443, -2.917], [-1.594, 0.92, -2.917], [0.0, 3.682, -2.917], [1.594, 6.443, -2.917], [-4.783, 2.761, -2.277], [-3.188, 5.522, -2.277], [-1.594, 2.761, -2.277], [0.0, 5.522, -2.277], [0.0, 0.0, -2.277], [1.594, 2.761, -2.277], [3.188, 5.522, -2.277], [-4.783, 2.761, -0.32], [-3.188, 5.522, -0.32], [-1.594, 2.761, -0.32], [0.0, 5.522, -0.32], [0.0, 0.0, -0.32], [1.594, 2.761, -0.32], [3.188, 5.522, -0.32], [-6.377, 3.682, 0.32], [3.188, 3.682, 0.32], [-3.188, 3.682, 0.32], [-1.594, 6.443, 0.32], [-1.594, 0.92, 0.32], [0.0, 3.682, 0.32], [1.594, 6.443, 0.32], [-6.377, 3.682, 2.277], [3.188, 3.682, 2.277], [-3.188, 3.682, 2.277], [-1.594, 6.443, 2.277], [-1.594, 0.92, 2.277], [0.0, 3.682, 2.277], [1.594, 6.443, 2.277], [-4.783, 2.761, 2.917], [-3.188, 5.522, 2.917], [-1.594, 2.761, 2.917], [0.0, 5.522, 2.917], [0.0, 0.0, 2.917], [1.594, 2.761, 2.917], [3.188, 5.522, 2.917], [-4.783, 2.761, 4.869], [-3.188, 5.53, 4.864], [-1.587, 2.762, 4.868], [0.0, 5.521, 4.866], [-0.004, 0.004, 4.868], [1.594, 2.767, 4.867], [3.192, 5.528, 4.87], [-6.381, 3.686, 5.5], [3.188, 3.685, 5.509], [-3.183, 3.687, 5.492], [-1.592, 6.445, 5.509], [-1.594, 0.926, 5.524], [0.002, 3.685, 5.523], [1.592, 6.437, 5.51], [-3.167, 3.693, 7.426], [-1.586, 6.454, 7.452], [-6.393, 3.689, 7.441], [3.18, 3.691, 7.455], [1.592, 6.419, 7.456], [-0.001, 3.685, 7.478], [-1.593, 0.931, 7.484], [-4.775, 2.762, 8.014], [-3.188, 5.533, 8.086], [1.598, 2.759, 8.112], [-1.591, 8.279, 8.111], [-1.6, 2.782, 8.121], [-0.013, 5.525, 8.136], [3.19, 5.521, 8.115], [-4.746, 2.776, 9.9], [-3.226, 5.556, 10.004], [1.606, 2.706, 10.059], [6.384, 5.517, 10.07], [-0.042, 5.52, 10.09], [-1.618, 2.82, 10.084], [3.243, 5.545, 10.068], [-1.574, 0.964, 10.688], [-6.349, 3.644, 10.724], [1.604, 6.435, 10.724], [-3.244, 3.708, 10.762], [0.024, 3.655, 10.817], [-1.622, 6.444, 10.822], [3.18, 3.683, 10.805], [1.61, 4.551, 12.558], [-5.262, 2.461, 12.655], [-1.32, 6.934, 12.728], [-0.675, 1.511, 12.866], [-3.172, 5.137, 12.936], [2.098, 1.998, 14.726], [5.256, 4.744, 14.725], [-1.016, 5.653, 14.756], [3.612, 6.575, 14.762], [-1.885, 3.346, 14.82], [-0.399, 8.041, 14.793], [0.469, 3.725, 14.859], [2.946, 4.212, 14.864], [-4.24, 3.01, 14.916], [-2.92, 2.398, 16.822], [-1.392, 7.016, 16.789], [1.827, 3.314, 16.814], [-3.478, 5.207, 16.718], [-0.318, 1.513, 16.69], [1.286, 6.128, 16.56], [3.976, 5.232, 16.812], [-0.847, 4.312, 16.828], [-5.67, 3.413, 16.816], [-1.904, 3.359, 18.818], [-0.313, 7.959, 18.788], [2.879, 4.281, 18.789], [3.673, 6.583, 18.822], [-1.099, 5.671, 18.812], [2.081, 1.986, 18.837], [-4.295, 2.9, 18.784], [5.276, 4.74, 18.813], [0.495, 3.821, 18.8], [-3.499, 5.207, 20.217], [-0.31, 1.515, 20.213], [1.292, 6.126, 20.168], [-2.974, 2.444, 20.994], [-1.369, 7.04, 20.995], [1.822, 3.37, 20.995], [3.937, 5.203, 21.783], [-0.832, 4.289, 21.74], [-5.622, 3.355, 21.763], [-1.651, 1.989, 23.158], [-0.043, 6.58, 23.177], [3.145, 2.911, 23.194], [2.343, 7.047, 23.186], [-2.433, 6.121, 23.186], [0.768, 2.454, 23.159], [-3.238, 3.83, 23.181], [6.338, 5.649, 23.182], [1.556, 4.748, 23.187], [-3.502, 5.222, 25.22], [-0.302, 1.544, 25.111], [1.279, 6.119, 25.218], [3.947, 5.205, 25.307], [-0.841, 4.276, 25.194], [-5.623, 3.372, 25.259], [-3.02, 2.462, 25.187], [-1.336, 6.956, 25.209], [1.854, 3.423, 25.216]]}, "structure_relaxed_in_r2scan": {"lattice_angstrom": [[6.377, 5.523, 0.0], [-7.971, 2.761, 0.0], [-0.236, 2.714, 44.427]], "species": ["Ni", "Ni", "Ni", "Ni", "Ni", "Ni", "Ni", "Ni", "Ni", "La", "La", "La", "Ni", "Ni", "Ni", "N", "N", "La", "La", "N", "La", "Ga", "N", "Ga", "Ga", "N", "N", "N", "N", "N", "N", "Ga", "Ga", "Ga", "Ga", "Ga", "Ga", "Ga", "N", "Ga", "N", "N", "N", "N", "N", "N", "Ga", "Ga", "Ga", "Ga", "Ga", "Ga", "Ga", "Ga", "Ga", "Ga", "N", "N", "N", "N", "N", "N", "N", "Ga", "Ga", "Ga", "Ga", "Ga", "Ga", "Ga", "N", "N", "N", "N", "N", "N", "N", "Ga", "Ga", "Ga", "Ga", "Ga", "Ga", "Ga", "N", "N", "N", "N", "N", "N", "N", "Ga", "Ga", "Ga", "Ga", "Ga", "Ga", "Ga", "N", "N", "N", "N", "N", "N", "N", "Ga", "Ga", "Ga", "Ga", "Ga", "Ga", "Ga", "N", "N", "N", "N", "N", "N", "N", "Ga", "Ga", "Ga", "Ga", "Ga", "Ga", "Ga", "N", "N", "N", "N", "N", "N", "N", "Ga", "Ga", "Ga", "Ga", "Ga", "Ga", "Ga", "N", "N", "N", "N", "N", "N", "N", "La", "La", "Ni", "La", "La", "Ni", "Ni", "Ni", "Ni", "Ni", "Ni", "Ni", "Ni", "Ni", "Ni", "Ni", "Ni", "La", "La", "La", "Ni", "Ni", "Ni", "Ni", "Ni", "Ni", "Ni", "Ni", "Ni", "Ni", "Ni", "Ni", "La", "La", "La", "Ni", "Ni", "Ni", "La", "La", "La", "Ni", "Ni", "Ni", "Ni", "Ni", "Ni", "Ni", "Ni", "Ni", "Ni", "Ni", "Ni", "La", "La", "La", "Ni", "Ni", "Ni"], "cartesian_positions_angstrom": [[-1.456, 5.622, -17.179], [-0.653, 7.944, -17.141], [-3.074, 7.426, -17.2], [3.276, 6.562, -17.064], [0.134, 3.766, -16.961], [-2.256, 3.349, -16.985], [-4.636, 2.936, -16.998], [2.53, 4.252, -17.014], [-6.212, 4.723, -16.99], [-0.731, 1.147, -15.564], [-3.5, 5.518, -15.19], [0.684, 6.168, -15.459], [1.576, 3.345, -15.013], [-3.341, 2.482, -15.034], [-1.904, 6.884, -13.303], [-0.286, 5.923, -13.214], [-0.344, 0.496, -13.259], [-0.648, 3.642, -13.304], [-5.93, 3.567, -13.424], [1.955, 3.218, -13.161], [3.302, 5.81, -12.952], [-0.013, 5.996, -11.235], [1.722, 6.804, -11.146], [-0.158, 0.377, -11.186], [1.737, 3.221, -11.196], [-3.188, 4.217, -10.689], [-1.799, 1.297, -10.994], [0.095, 4.122, -10.625], [-6.495, 4.102, -10.676], [-1.529, 6.885, -10.322], [3.244, 4.075, -10.334], [-3.106, 6.042, -11.304], [-1.605, 3.104, -10.473], [-4.776, 3.092, -10.556], [3.115, 6.031, -10.021], [0.109, 4.141, -8.482], [-1.569, 6.808, -8.339], [-6.513, 4.049, -8.504], [-1.559, 3.196, -8.589], [3.203, 3.96, -8.298], [-3.173, 5.846, -7.616], [-4.827, 3.153, -8.658], [3.162, 5.945, -8.066], [1.569, 3.066, -7.694], [-7.969, 3.092, -7.606], [0.01, 5.85, -7.594], [-1.621, 1.543, -7.597], [-3.203, 4.192, -8.593], [1.593, 7.082, -7.579], [-4.754, 2.744, -5.538], [-3.163, 5.554, -5.612], [-1.637, 2.714, -5.536], [-0.037, 5.533, -5.589], [0.059, 0.051, -5.591], [1.547, 2.803, -5.642], [3.189, 5.516, -5.224], [-6.359, 3.74, -4.907], [3.176, 3.655, -4.951], [-3.184, 3.733, -4.87], [-1.59, 6.487, -4.932], [-1.565, 0.832, -4.798], [-0.023, 3.694, -4.917], [1.568, 6.363, -4.804], [-6.377, 3.682, -2.917], [3.188, 3.682, -2.917], [-3.188, 3.682, -2.917], [-1.594, 6.443, -2.917], [-1.594, 0.92, -2.917], [0.0, 3.682, -2.917], [1.594, 6.443, -2.917], [-4.783, 2.761, -2.277], [-3.188, 5.522, -2.277], [-1.594, 2.761, -2.277], [0.0, 5.522, -2.277], [0.0, 0.0, -2.277], [1.594, 2.761, -2.277], [3.188, 5.522, -2.277], [-4.783, 2.761, -0.32], [-3.188, 5.522, -0.32], [-1.594, 2.761, -0.32], [0.0, 5.522, -0.32], [0.0, 0.0, -0.32], [1.594, 2.761, -0.32], [3.188, 5.522, -0.32], [-6.377, 3.682, 0.32], [3.188, 3.682, 0.32], [-3.188, 3.682, 0.32], [-1.594, 6.443, 0.32], [-1.594, 0.92, 0.32], [0.0, 3.682, 0.32], [1.594, 6.443, 0.32], [-6.377, 3.682, 2.277], [3.188, 3.682, 2.277], [-3.188, 3.682, 2.277], [-1.594, 6.443, 2.277], [-1.594, 0.92, 2.277], [0.0, 3.682, 2.277], [1.594, 6.443, 2.277], [-4.783, 2.761, 2.917], [-3.188, 5.522, 2.917], [-1.594, 2.761, 2.917], [0.0, 5.522, 2.917], [0.0, 0.0, 2.917], [1.594, 2.761, 2.917], [3.188, 5.522, 2.917], [-4.782, 2.759, 4.874], [-3.188, 5.528, 4.868], [-1.588, 2.76, 4.873], [0.0, 5.52, 4.871], [-0.004, 0.004, 4.873], [1.594, 2.765, 4.872], [3.193, 5.525, 4.873], [-6.378, 3.684, 5.496], [3.19, 3.684, 5.508], [-3.183, 3.687, 5.492], [-1.592, 6.444, 5.504], [-1.595, 0.925, 5.522], [0.002, 3.683, 5.517], [1.594, 6.436, 5.506], [-3.166, 3.695, 7.437], [-1.59, 6.452, 7.456], [-6.388, 3.686, 7.446], [3.184, 3.692, 7.463], [1.599, 6.418, 7.461], [0.0, 3.681, 7.479], [-1.595, 0.93, 7.491], [-4.771, 2.759, 8.013], [-3.188, 5.534, 8.09], [1.601, 2.758, 8.097], [-1.59, 8.281, 8.097], [-1.598, 2.78, 8.116], [-0.009, 5.525, 8.113], [3.192, 5.519, 8.12], [-4.731, 2.772, 9.909], [-3.22, 5.553, 10.028], [1.609, 2.706, 10.057], [6.388, 5.519, 10.068], [-0.037, 5.52, 10.073], [-1.614, 2.821, 10.097], [3.234, 5.533, 10.098], [-1.569, 0.961, 10.689], [-6.341, 3.639, 10.69], [1.598, 6.438, 10.721], [-3.236, 3.714, 10.752], [0.031, 3.658, 10.78], [-1.614, 6.446, 10.791], [3.17, 3.677, 10.812], [1.5, 4.525, 12.596], [-5.376, 2.444, 12.659], [-1.378, 6.805, 12.704], [-0.817, 1.414, 12.928], [-3.325, 5.107, 13.003], [2.024, 1.905, 14.802], [5.195, 4.63, 14.762], [-1.093, 5.557, 14.783], [3.546, 6.472, 14.829], [-1.959, 3.272, 14.868], [-0.453, 7.925, 14.832], [0.404, 3.647, 14.911], [2.858, 4.136, 14.91], [-4.315, 2.894, 14.97], [-2.959, 2.331, 16.895], [-1.463, 6.914, 16.855], [1.756, 3.261, 16.9], [-3.56, 5.11, 16.77], [-0.376, 1.419, 16.712], [1.224, 6.052, 16.627], [3.914, 5.119, 16.885], [-0.906, 4.238, 16.903], [-5.754, 3.323, 16.89], [-1.96, 3.277, 18.909], [-0.376, 7.871, 18.864], [2.82, 4.196, 18.889], [3.621, 6.495, 18.89], [-1.164, 5.585, 18.895], [2.024, 1.896, 18.911], [-4.353, 2.814, 18.863], [5.216, 4.654, 18.894], [0.434, 3.738, 18.892], [-3.556, 5.125, 20.32], [-0.366, 1.438, 20.308], [1.234, 6.047, 20.268], [-3.029, 2.363, 21.094], [-1.426, 6.962, 21.1], [1.765, 3.291, 21.101], [3.88, 5.128, 21.89], [-0.888, 4.21, 21.856], [-5.683, 3.281, 21.867], [-1.706, 1.91, 23.294], [-0.101, 6.507, 23.305], [3.087, 2.833, 23.31], [2.283, 6.968, 23.301], [-2.491, 6.048, 23.308], [0.705, 2.375, 23.285], [-3.296, 3.75, 23.308], [6.278, 5.571, 23.317], [1.494, 4.67, 23.326], [-3.545, 5.154, 25.328], [-0.342, 1.458, 25.257], [1.214, 6.057, 25.348], [3.886, 5.12, 25.458], [-0.9, 4.197, 25.366], [-5.677, 3.292, 25.397], [-3.107, 2.367, 25.319], [-1.392, 6.864, 25.357], [1.797, 3.317, 25.347]]}}], "notes_on_the_results": {"notes": ["the search could add or remove atoms at the chemical potentials given, as if from a reservoir, and the interface energy includes what that gained; had the two crystals been their only source, with pure elements left over, the same cells would give 1.58 J/m², or less if those elements reacted in turn"]}, "run_times": ["structure search with the learned potential PET-MAD (206 atoms): 983 s on 16 vCPUs (AMD EPYC).", "r²SCAN relaxation in our DFT code (206 atoms): 1,683 s on 16 vCPUs (Intel Xeon).", "r²SCAN single point in our DFT code (206 atoms): 626 s on 60 vCPUs (AMD EPYC)."]}